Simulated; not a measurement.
{"formula": "GeAsSe", "space_group": "Pnna", "property": "vacancy", "of": {"defect": "As vacancy", "charge": 0}, "method": {"name": "r²SCAN+rVV10 supercell, relaxed in a fixed cell", "program": "dft", "known_error": "In 25 pure metals the vacancy's energy was 0.3 eV from the measured one on average and up to 1.1 eV off, and five vacancies other than O's in compounds with a gap were 0.2 to 1.1 eV too low; no alloy or metallic compound was checked, and of magnetic compounds only two oxides, whose O vacancies were 0.3 and 0.9 eV too high."}, "notes": ["It is in a supercell of 72 atoms that repeats every 10.2 Å.", "In the compound the chemical potential of As is at most its element's, and wherever it is lower, the vacancy costs less by as much.", "Only the neutral defect was calculated, though in a crystal with a gap a charged one may cost less.", "The remaining notes are on the crystal's structure and ground state.", "The gap in r²SCAN+rVV10 is typically 20 to 30% too narrow, by our tests."], "values": {"formation_energy_with_its_atom_put_in_its_element_eV": 2.17, "the_same_with_no_atom_moved_eV": 2.81, "element_as": "grey As (space group R-3m)", "change_of_net_moment_muB": 1.0}, "structure": {"cell": {"a": 5.085, "b": 10.188, "c": 11.907}, "sites": [["Ge", "4c", 0.25, 0, 0.2343], ["Ge", "4d", 0.7052, 0.25, 0.25], ["As", "8e", 0.0785, 0.5855, 0.8688], ["Se", "8e", 0.0716, 0.6566, 0.39]], "relaxed_in": "r²SCAN+rVV10", "starting_structure": "a measured one from the Crystallography Open Database"}, "ground_state": {"method": "r²SCAN+rVV10", "program": "dft", "energy_above_hull_meV_per_atom": 0, "magnetic_order": "none"}, "notes_on_the_results": {"notes": ["Relaxing moves the nearest atoms: 2 Ge by 0.24 to 0.37 Å inwards; 1 As by 0.34 Å outwards. The only distance that shortens by 0.4 Å or more, to under 3.6 Å, is Ge–Ge, from 3.77 to 2.78 Å.", "The crystal's gap in r²SCAN+rVV10 is 1.81 eV, and the vacancy leaves 3.0 empty states in it, about 1.2 eV above the valence band. Its filled levels lie up to about 0.2 eV above the valence band, so any electrons that it frees lie there or lower.", "A learned potential (PET-OMat) gave DFT its first guess. It also pushed the atoms around this vacancy to look for other minima, and the lowest that it reached in that way led DFT to a higher form. From the undistorted crystal, DFT reached the same energy. Also relaxed: the same site from a pushed guess, 0.17 eV higher (its largest move is As's 1.31 Å, its shortest new contact is As–Ge at 2.68 Å and its highest filled level lies about 0.4 eV above the valence band)."]}, "run_times": {"this_property": ["The learned potential PET-OMat, relaxations of a supercell with a vacancy (71 atoms, 1 defect position): 58 s on 16 vCPUs (AMD EPYC).", "r²SCAN+rVV10 relaxation in a fixed cell, 7 runs (4 k-points): from 53 s (71 atoms, 6 steps) to 2.1 min (71 atoms, spin-polarised, 6 steps) on 16 vCPUs (AMD EPYC), summing to 8.9 min.", "r²SCAN+rVV10 single point, 9 runs (71 atoms, spin-polarised): from 54 s (4 k-points) to 3.0 min (12 k-points) on 16 vCPUs (AMD EPYC), summing to 13 min.", "r²SCAN+rVV10 single point, 2 runs (24 atoms): 22 s (12 k-points) and 47 s (36 k-points) on 4 vCPUs (Intel Xeon).", "Together these used 6.1 vCPU-hours.", "Its runs, timed or not, include those on the perfect crystal, but not any shared ones behind its element's energy."]}}